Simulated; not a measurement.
{"series": "β-Hydride elimination from nPr in M(nPr)(OMe)3, in the gas", "what_changes": "the central atom, M", "about": "These values are gathered from the members' own records, and the series may have further members that aren't given here. A pair of members is compared in the methods that have both. The methods disagree on it if two put it in opposite orders, each by more than any stated margin, and it's otherwise too close to tell if one is within that margin. Signs are counted likewise. A percentage is null where the mean size is within the margin. Agreement between methods doesn't show that they're right.", "quantities": [{"quantity": "the reaction's enthalpy at 298 K, in kJ/mol", "methods_and_checks": ["Single points, in Gaussian bases, on PBE0-D3(BJ) structures, with shared vibrational and spin–orbit terms. CCSD(T) is in a triple-zeta basis, with MP2's correction to quadruple zeta. A member may never have been made. The check that follows covers only the members that are marked as within it. On 16 measured enthalpies of reductive elimination (of H2, CH4, SiH4 or a halogen, mostly from groups 13 and 14), ωB97M-V is off by a mean of 11 kJ/mol (3.7%), and passes the marks that were set beforehand."], "members": [{"member": "Ti(nPr)(OMe)3", "ωB97M-V": 109.3, "PBE0-D3(BJ)": 124.2, "r²SCAN-D4": 119.6, "ωB97M(2)": 113.4, "CCSD(T)": 114.6}, {"member": "Zr(nPr)(OMe)3", "ωB97M-V": 103.2, "PBE0-D3(BJ)": 117.3, "r²SCAN-D4": 111.4, "ωB97M(2)": 106.4, "CCSD(T)": 105.5}, {"member": "Hf(nPr)(OMe)3", "ωB97M-V": 104.2, "PBE0-D3(BJ)": 116.8, "r²SCAN-D4": 111.1, "ωB97M(2)": 108.4, "CCSD(T)": 105.0}, {"member": "Si(nPr)(OMe)3", "ωB97M-V": 127.2, "PBE0-D3(BJ)": 136.8, "r²SCAN-D4": 128.8, "ωB97M(2)": 126.2, "CCSD(T)": 121.9}], "agreement": {"margin": 4.0, "all methods": {"on_each_member's_sign": {"agree": 4, "disagree": 0}, "on_each_pair's_order": {"agree": 5, "disagree": 0, "too_close_to_tell": 1}}, "PBE0-D3(BJ) against ωB97M-V": {"on_each_member's_sign": {"agree": 4, "disagree": 0}, "on_each_pair's_order": {"agree": 5, "disagree": 0, "too_close_to_tell": 1}, "mean_difference": 12.8, "mean_absolute_difference_as_percent_of_the_mean_size": 11.5, "mean_absolute_difference_in_changes_between_members_as_percent_of_their_mean_size": 22.6}, "r²SCAN-D4 against ωB97M-V": {"on_each_member's_sign": {"agree": 4, "disagree": 0}, "on_each_pair's_order": {"agree": 5, "disagree": 0, "too_close_to_tell": 1}, "mean_difference": 6.75, "mean_absolute_difference_as_percent_of_the_mean_size": 6.1, "mean_absolute_difference_in_changes_between_members_as_percent_of_their_mean_size": 35.5}, "ωB97M(2) against ωB97M-V": {"on_each_member's_sign": {"agree": 4, "disagree": 0}, "on_each_pair's_order": {"agree": 5, "disagree": 0, "too_close_to_tell": 1}, "mean_difference": 2.63, "mean_absolute_difference_as_percent_of_the_mean_size": 2.8, "mean_absolute_difference_in_changes_between_members_as_percent_of_their_mean_size": 21.4}, "CCSD(T) against ωB97M-V": {"on_each_member's_sign": {"agree": 4, "disagree": 0}, "on_each_pair's_order": {"agree": 5, "disagree": 0, "too_close_to_tell": 1}, "mean_difference": 0.775, "mean_absolute_difference_as_percent_of_the_mean_size": 3.1, "mean_absolute_difference_in_changes_between_members_as_percent_of_their_mean_size": 43.2}}}, {"quantity": "the saddle point's enthalpy over the separate reactants at 298 K, in kJ/mol", "methods_and_checks": ["Single points, in Gaussian bases, on PBE0-D3(BJ) structures, with shared vibrational and spin–orbit terms. CCSD(T) is in a triple-zeta basis, with MP2's correction to quadruple zeta. A member may never have been made. The check that follows covers only the members that are marked as within it. A check on 9 measured activation energies (of β-hydride elimination from alkyls of B, Al and Ga, and of the decay of SiH4, Si2H6 and GeH4) missed its marks, as only 5 gave a saddle in PBE0. With ωB97M-V added for such saddles, 9 of the same cases give one, and ωB97M-V is off by a mean of 10 kJ/mol (6.3%), and most on Si2H6, whose saddle lies under its products. Its changes between like molecules are 83% off, and too few are clear for a verdict."], "members": [{"member": "Ti(nPr)(OMe)3", "ωB97M-V": 142.8, "PBE0-D3(BJ)": 144.2, "r²SCAN-D4": 134.7, "ωB97M(2)": 142.8, "CCSD(T)": 141.9}, {"member": "Zr(nPr)(OMe)3", "ωB97M-V": 125.7, "PBE0-D3(BJ)": 126.4, "r²SCAN-D4": 116.3, "ωB97M(2)": 129.2, "CCSD(T)": 129.2}, {"member": "Hf(nPr)(OMe)3", "ωB97M-V": 138.6, "PBE0-D3(BJ)": 138.2, "r²SCAN-D4": 129.0, "ωB97M(2)": 140.5, "CCSD(T)": 142.4}, {"member": "Si(nPr)(OMe)3", "ωB97M-V": 321.2, "PBE0-D3(BJ)": 312.8, "r²SCAN-D4": 301.7, "ωB97M(2)": 326.2, "CCSD(T)": 327.7}], "agreement": {"margin": 4.0, "all methods": {"on_each_member's_sign": {"agree": 4, "disagree": 0}, "on_each_pair's_order": {"agree": 5, "disagree": 0, "too_close_to_tell": 1}}, "PBE0-D3(BJ) against ωB97M-V": {"on_each_member's_sign": {"agree": 4, "disagree": 0}, "on_each_pair's_order": {"agree": 6, "disagree": 0}, "mean_difference": -1.68, "mean_absolute_difference_as_percent_of_the_mean_size": 1.5, "mean_absolute_difference_in_changes_between_members_as_percent_of_their_mean_size": 5.2}, "r²SCAN-D4 against ωB97M-V": {"on_each_member's_sign": {"agree": 4, "disagree": 0}, "on_each_pair's_order": {"agree": 6, "disagree": 0}, "mean_difference": -11.7, "mean_absolute_difference_as_percent_of_the_mean_size": 6.4, "mean_absolute_difference_in_changes_between_members_as_percent_of_their_mean_size": 5.8}, "ωB97M(2) against ωB97M-V": {"on_each_member's_sign": {"agree": 4, "disagree": 0}, "on_each_pair's_order": {"agree": 5, "disagree": 0, "too_close_to_tell": 1}, "mean_difference": 2.6, "mean_absolute_difference_as_percent_of_the_mean_size": 1.4, "mean_absolute_difference_in_changes_between_members_as_percent_of_their_mean_size": 2.8}, "CCSD(T) against ωB97M-V": {"on_each_member's_sign": {"agree": 4, "disagree": 0}, "on_each_pair's_order": {"agree": 5, "disagree": 0, "too_close_to_tell": 1}, "mean_difference": 3.22, "mean_absolute_difference_as_percent_of_the_mean_size": 2.0, "mean_absolute_difference_in_changes_between_members_as_percent_of_their_mean_size": 3.8}}}]}